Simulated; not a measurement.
{"formula": "Rb2MnH6", "space_group": "Fm-3m", "property": "effective masses", "method": {"name": "r²SCAN without spin–orbit coupling or phonons, as the bare bands' conductivity masses, averaged over each edge's carriers at 300 K", "program": "The DFT code and BoltzTraP2 26.3.1"}, "notes": ["The distance to the next band is the least at one k-point, among the states within 0.1 eV of the edge.", "The masses are averaged over magnetic domains.", "The moments are held in their order, which a real crystal may have lost at 300 K. Another order, even of nearly the same energy, can halve or double a heavy mass.", "The remaining notes are on the crystal's structure and ground state.", "r²SCAN can choose the wrong magnetic order, or give one to a crystal that really has none."], "caution": "Some of these results are doubtful; see the notes after them.", "values": {"electron_mass_mₑ": 14, "electron_density_of_states_mass_mₑ": 18, "effective_density_of_conduction_states_at_300_K_per_cm3": 1.9e+21, "distance_to_the_next_conduction_band_of_its_spin_eV": 0.0, "hole_mass_mₑ": 11, "hole_density_of_states_mass_mₑ": 25, "effective_density_of_valence_states_at_300_K_per_cm3": 3.2e+21, "distance_to_the_next_valence_band_of_its_spin_eV": 0.0}, "structure": {"cell": {"a": 8.518}, "sites": [["Rb", "8c", 0.25, 0.25, 0.25], ["Mn", "4a", 0, 0, 0], ["H", "24e", 0.1931, 0, 0]], "relaxed_in": "r²SCAN", "starting_structure": "a calculated one from the Alexandria database"}, "ground_state": {"method": "r²SCAN", "program": "dft", "energy_above_hull_meV_per_atom": 0, "magnetic_order": "antiferromagnetic"}, "notes_on_the_results": {"notes": ["Two bands of one spin meet at the conduction bottom, to within 5 meV.", "The magnetic cell is twice as large as the crystal's primitive cell. That folds the bands, so the next band can be the same one, brought from another wavevector.", "The remaining notes are on the crystal's structure and ground state.", "Without a U, the gap in r²SCAN of a compound with moments on an open d shell can be several times too narrow."], "on_the_method": {"known_error": "We have no test on magnets or on bands as narrow as its electrons' and holes', whose masses depend strongly on the functional, and whose real carriers often hop as small polarons."}}, "run_times": {"this_property": ["r²SCAN single point with band energies, 5 runs (18 atoms, 108 k-points, spin-polarised): from 5 s (bands at 30 k-points) to 19 s (bands at 320 k-points) on 16 vCPUs, summing to 73 s.", "BoltzTraP2, band interpolation and Boltzmann transport (18 atoms, 20 bands, 459 irreducible k-points): 9 s on 4 vCPUs (AMD EPYC).", "Together these used 20 vCPU-minutes."]}}